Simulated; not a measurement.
{"formula": "CdScO(AsO4)", "space_group": "C2/c", "property": "effective masses", "method": {"name": "r²SCAN without spin–orbit coupling or phonons, as the bare bands' conductivity masses, averaged over each edge's carriers at 300 K", "program": "The DFT code and BoltzTraP2 26.3.1", "known_error": "We have no test on bands as narrow as its holes', whose masses depend strongly on the functional, and whose real carriers often hop as small polarons, while in our tests the electrons' masses of 12 semiconductors were 8% off HSE06's."}, "notes": ["A carrier's mass is the harmonic mean over directions.", "The distance to the next band is the least at one k-point, among the states within 0.1 eV of the edge.", "The remaining notes are on the crystal's structure and ground state.", "The gap in r²SCAN is typically 20 to 30% too narrow, by our tests."], "structure": {"cell": {"a": 7.002, "b": 8.842, "c": 7.398, "beta": 113.65}, "sites": [["Cd", "4e", 0, 0.3226, 0.25], ["Sc", "4a", 0, 0, 0], ["As", "4e", 0, 0.6676, 0.25], ["O", "4e", 0, 0.086, 0.25], ["O", "8f", 0.1015, 0.2232, 0.6234], ["O", "8f", 0.1726, 0.4542, 0.9097]], "relaxed_in": "r²SCAN", "starting_structure": "a calculated one from the Alexandria database"}, "values": {"electron_mass_mₑ": 0.43, "electron_masses_by_direction_mₑ": {"along b": 0.36, "at 9° from the normal to the bc plane": 0.45, "at 9° from c": 0.51}, "electron_density_of_states_mass_mₑ": 0.43, "effective_density_of_conduction_states_at_300_K_per_cm3": 7e+18, "conduction_bottom_at": "Γ", "distance_to_the_next_conduction_band_eV": 1.86, "hole_mass_mₑ": 3.2, "hole_masses_by_direction_mₑ": {"at 6° from the normal to the ab plane": 1.5, "at 6° from a": 4.9, "along b": 17}, "hole_density_of_states_mass_mₑ": 4.6, "effective_density_of_valence_states_at_300_K_per_cm3": 2.4e+20, "valence_top_at": "Γ", "distance_to_the_next_valence_band_eV": 0.03}, "ground_state": {"method": "r²SCAN", "program": "dft", "energy_above_hull_meV_per_atom": 28, "magnetic_order": "none"}, "run_times": {"this_property": ["r²SCAN single point with band energies, 5 runs (16 atoms, 45 k-points): from 9 s (bands at 88 k-points) to 25 s (bands at 266 k-points) on 16 vCPUs (Intel Xeon), summing to 94 s.", "BoltzTraP2, band interpolation and Boltzmann transport (16 atoms, 5 bands, 616 irreducible k-points): 7 s on 4 vCPUs (AMD EPYC).", "Together these used 26 vCPU-minutes."]}}